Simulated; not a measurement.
{"formula": "As2S3", "space_group": "P2_1/c", "property": "refractive index and optical absorption", "method": {"name": "r²SCAN+rVV10 by independent particles, moved to HSE06's gap, without excitons, local fields, phonons or spin–orbit coupling", "program": "dft", "known_error": "In our tests on 54 crystals with direct gaps over 1.2 eV, it missed the refractive index measured below the gap by 3% on average, while Abbe numbers were about a quarter too high, and absorption near the edge was often only half the measured."}, "notes": ["Local fields would lower the index and the absorption most for light polarised perpendicular to its layers. In our tests on four layered semiconductors, that index less the one within the layers was 0.2 to 0.6 too high, so a large birefringence may be half the real one, and a small one many times too small or of the wrong sign.", "The onsets share the error of HSE06's gap. In our tests on 150 semiconductors to which it gave 1 to 4 eV, HSE06 missed the measured gap by 0.3 eV on average, and was up to about 1 eV too narrow in ionic ones.", "The remaining notes are on the crystal's structure and ground state.", "The gap in r²SCAN+rVV10 is typically 20 to 30% too narrow, by our tests."], "values": {"refractive_index_at_long_wavelengths": 2.69, "electronic_permittivity": 7.21, "refractive_index_at_589_nm": 2.9, "refractive_index_at_589_nm_by_polarisation": {"along b": 2.7, "along a": 2.86, "perpendicular to the ab plane": 3.12}, "birefringence_at_long_wavelengths": 0.344, "birefringence_at_589_nm": 0.417, "abbe_number": 9.4, "onset_of_direct_absorption_at_1_per_μm_eV": 2.94, "onset_above_band_gap_eV": 0.22, "onset_of_direct_absorption_at_10_per_μm_eV": 3.13, "direct_absorption_at_589_nm_per_μm": 0, "efficiency_of_an_ideal_solar_cell_0.5_μm_thick_by_direct_absorption_percent": 4.7}, "measured": ["The measured refractive index is 2.4, for light polarised along b, for 671 nm light (quoted by the Handbook of Mineralogy). In this crystal's measurements the axes have been renamed where needed, so that a, b and c should be those of about 4.26, 9.58 and 12.19 Å. The papers and the calculated cell may name them otherwise.", "An index that is measured with visible or near-infrared light lies above its long-wavelength limit, and the more so the nearer the light is to the gap.", "Measured: electronic permittivity 7.5.", "Measured: refractive index 2.4 (orpiment, single crystal, at 671 nm, least principal value, Li line).", "Measured: refractive index 3.02 (at 671 nm, greatest principal value, principal index alpha in lithium light).", "Measured: refractive index 2.4 (orpiment, at 589 nm, least principal value).", "Measured: refractive index 2.81 (at 671 nm, middle principal value, principal index alpha in lithium light).", "Measured: size of the birefringence 0.62 (orpiment, at 589 nm)."], "structure": {"cell": {"a": 4.28, "b": 9.634, "c": 12.196, "beta": 110.06}, "sites": [["As", "4e", 0.0988, 0.3074, 0.2342], ["As", "4e", 0.3759, 0.179, 0.0129], ["S", "4e", 0.0572, 0.706, 0.1224], ["S", "4e", 0.1669, 0.1027, 0.1516], ["S", "4e", 0.3868, 0.6222, 0.9006]], "relaxed_in": "r²SCAN+rVV10", "starting_structure": "a measured one from the Crystallography Open Database"}, "ground_state": {"method": "r²SCAN+rVV10", "program": "dft", "energy_above_hull_meV_per_atom": 0, "magnetic_order": "none"}, "notes_on_the_results": {"notes": ["Every transition is moved up by 0.59 eV, which makes the least direct gap 2.94 eV, as in HSE06. The band gap in HSE06 is 2.72 eV, and without phonons nothing is absorbed between the two.", "The transition across r²SCAN+rVV10's least direct gap, at Γ, is weak: its Kane energy 2|p|²/m is 0.39 eV, as a mean over polarisations. The first transition at that point whose mean Kane energy is 1 eV or more lies 1.10 eV higher.", "Some polarisation reaches 1 per μm at 2.94 eV, and at 3.04 eV all of them do, a spread of 0.10 eV.", "Up to 10 eV, the mean ε₂, smoothed, has a peak of 12 at 4.6 eV.", "Sunlight (AM1.5G) offers 3.8 mA/cm² above the band gap of 2.72 eV, of which a film 500 nm thick on a mirror, with no reflection at its front, absorbs 2.1. With only the radiative loss of a perfect absorber with that gap, a film's efficiency would be 4.7%."]}, "run_times": {"this_property": ["HSE06 single point with band energies (20 atoms, 24 k-points, bands at 1 k-point): 4.2 min on 16 vCPUs (Intel Xeon).", "r²SCAN+rVV10 single point with independent-particle optics, 2 runs (20 atoms, 40 k-points): 18 s (1 k-point for the optics, 35 empty bands) and 5.4 min (87 empty bands) on 16 vCPUs.", "Together these used 2.6 vCPU-hours."]}}